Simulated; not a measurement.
{"material": "KTa₀.₅Nb₀.₅O₃/CaSnO₃ on KTa₀.₅Nb₀.₅O₃(001)", "family": "junctions of perovskite oxides", "design": {"substrate": "KTa0.5Nb0.5O3", "face": "001", "first": "KTa0.5Nb0.5O3", "second": "CaSnO3"}, "junction": "KTa₀.₅Nb₀.₅O₃/CaSnO₃ on KTa₀.₅Nb₀.₅O₃(001)", "structure": "perovskite", "substrate": "KTa₀.₅Nb₀.₅O₃", "face": "(001)", "method": {"program": "dft", "version": "0.2.0 for most permittivities and relaxations of superlattices", "settings": "PAW at 520 eV. Each layer is relaxed in r²SCAN as a strained bulk crystal. Its band edges are those of a dielectric-dependent hybrid, which is PBE0 with its share of exact exchange set once to the inverse of the layer's electronic permittivity in r²SCAN. r²SCAN adds the shifts from a finer k-mesh and from spin–orbit coupling. The potentials at the atoms of an r²SCAN superlattice line up the two layers, whose middles are held while the interfaces relax, and the barriers are the mean of its two interfaces'."}, "check_against_measurements": {"summary": "The barrier for holes was compared with five measured junctions (Schafranek et al., 2011; Treske et al., 2015; Baniecki et al., 2017; Kim et al., 2019; Hoffmann et al., 2026), which are too few for a verdict. Two of the five are photoemission values that their authors think 0.3 and 0.4 eV too small, and two more junctions were left out since laboratories disagree. Its mean error was 0.58 eV in a value, more than the measured values' mean size of 0.34 eV, and 0.43 eV in a change between two junctions, which beats predicting no change (0.73 eV) only through one of the five. Two barriers calculated as 1.1 eV were measured as 0.16 and 0.30 eV, and one calculated as −0.54 eV as 0.15 eV. HSE06, which hadn't been chosen beforehand, did better on the same five, with 0.37 eV in a value and 0.16 eV in a change. The barrier for electrons did worse than predicting no change, with a mean error of 1.2 eV on six junctions, whose values were derived from valence offsets and gaps, or from tunnelling fits that their authors call underestimates (Kim et al., 2017 and 2019; Cho et al., 2021). Alloys and the gaps are unchecked.", "properties": {"barrier for holes": {"bar": "missed, with too few cases, an error in a change of 0.43 eV, against a bar of 0.35 and 0.73 for predicting no change, and an error in a value of 0.58 eV, against a bar of 0.17", "least_change_taken_as_resolved": "0.75 eV"}}, "failed": {"barrier for electrons": "an error in a change of 0.83 eV, against a bar of 0.13 and 0.27 for predicting no change"}}, "warnings": "An alloy is one small ordered cell, the interfaces are undoped, and the atoms don't vibrate. Whether a layer could be grown, or would relax its strain, separate or take another structure, is untested. Each bulk layer keeps a centre of inversion, so a ferroelectric is calculated unpolarised. The superlattice's free planes can polarise. In five junctions with a titanate, barring their moves in the plane changed the r²SCAN line-up by up to 0.05 eV. Relaxed in the DFT code's r²SCAN, eleven alloys' lattice constants lay from 0.1% below to 0.8% above the interpolated ones, so an alloy's strains can be out by that much. Two B cations in equal amounts are in rock-salt order, whose gap may be far from a random alloy's. The layers share an AO plane at one interface and a BO₂ plane at the other, and the barriers are the mean of the two. Those planes leave no charge even where the cations' valences differ, so any electron gas is left out.", "definitions": "The barrier for electrons is the second layer's conduction edge less the first's, and that for holes is the first's valence edge less the second's. Of the four methods, the last is the result, and the only one that the check against measurements speaks of. The substrate only sets the lattice in the plane. Strain is positive under tension, against a lattice that in an alloy is interpolated linearly between calculated ones.", "barriers_from_the_first_layer_into_the_second_eV": {"r²SCAN": {"electrons": 0.652, "holes": 0.274}, "HSE06": {"electrons": 0.568, "holes": 0.334}, "dielectric-dependent hybrid": {"electrons": 0.715, "holes": 0.725}, "that hybrid with spin–orbit coupling": {"electrons": 0.799, "holes": 0.729}}, "calculated_alignment": "straddling (type I)", "layers": [{"material": "KTa₀.₅Nb₀.₅O₃", "is_an_ordered_model_of_an_alloy": true, "strains_along_the_cell_vectors_in_the_plane_percent": [0.0, 0.0], "principal_strains_in_the_plane_percent": [0.0, 0.0], "strain_along_the_growth_percent": 0.01, "mean_bonds_A": {"Ta–O": 1.995, "Nb–O": 1.998}, "mean_B_O_B_angles_degrees": {"in the plane": 180.0, "across the plane": 180.0}, "electronic_permittivity_r2scan": 5.31, "share_of_exact_exchange": 0.188, "orbitals_of_the_edges_r2scan": {"valence": {"O 2p": 1.0}, "conduction": {"Ta 5d": 0.425, "Nb 4d": 0.57}}, "gap_eV": {"r²SCAN": 2.243, "HSE06": 3.16, "dielectric-dependent hybrid": 3.372, "that hybrid with spin–orbit coupling": 3.288}, "structure_before_relaxing_A": {"symbols": ["O", "O", "O", "O", "O", "O", "O", "O", "O", "O", "O", "O", "Ta", "Nb", "Nb", "Ta", "K", "K", "K", "K"], "cell": [[5.647, 0.0, 0.0], [0.0, 5.647, 0.0], [0.0, 0.0, 7.986]], "positions": [[1.270575, 1.552925, -0.199652], [4.094075, 1.270575, 0.199652], [1.552925, 4.376425, -0.199652], [4.376425, 4.094075, 0.199652], [0.282348, 0.0, 1.9965], [2.541152, 2.8235, 1.9965], [1.270575, 1.552925, 4.192652], [4.094075, 1.270575, 3.793348], [1.552925, 4.376425, 4.192652], [4.376425, 4.094075, 3.793348], [-0.282348, 0.0, 5.9895], [3.105848, 2.8235, 5.9895], [0.0, 0.0, 0.0], [2.8235, 2.8235, 0.0], [0.0, 0.0, 3.993], [2.8235, 2.8235, 3.993], [2.8235, 0.0, 1.9965], [0.0, 2.8235, 1.9965], [2.8235, 0.0, 5.9895], [0.0, 2.8235, 5.9895]]}, "structure_after_relaxing_A": {"symbols": ["O", "O", "O", "O", "O", "O", "O", "O", "O", "O", "O", "O", "Ta", "Nb", "Nb", "Ta", "K", "K", "K", "K"], "cell": [[5.647, 0.0, 0.0], [0.0, 5.647, 0.0], [-1.2e-05, 0.0, 7.986688]], "positions": [[1.410686, 1.41068, 7.986682], [4.236313, 1.410696, -1e-06], [1.410675, 4.236304, 7.986689], [4.236302, 4.23632, 6e-06], [-4e-06, 1e-05, 1.995124], [2.823498, 2.82351, 1.99822], [1.412807, 1.412804, 3.993343], [4.234192, 1.41282, 3.993338], [1.412796, 4.23418, 3.99335], [4.234181, 4.234196, 3.993345], [5.646992, -1e-05, 5.991564], [2.823489, 2.82349, 5.988467], [-0.0, -0.0, -0.0], [2.8235, 2.8235, 0.0], [-6e-06, -0.0, 3.993344], [2.823494, 2.8235, 3.993344], [2.823507, 3e-06, 1.99668], [-1.3e-05, 2.823503, 1.996664], [2.823481, -3e-06, 5.990008], [1e-06, 2.823497, 5.990024]]}}, {"material": "CaSnO₃", "is_an_ordered_model_of_an_alloy": false, "strains_along_the_cell_vectors_in_the_plane_percent": [0.97, 0.97], "principal_strains_in_the_plane_percent": [0.97, 0.97], "strain_along_the_growth_percent": -0.75, "mean_bonds_A": {"Sn–O": 2.071}, "mean_B_O_B_angles_degrees": {"in the plane": 148.1, "across the plane": 144.8}, "electronic_permittivity_r2scan": 3.96, "share_of_exact_exchange": 0.253, "orbitals_of_the_edges_r2scan": {"valence": {"O 2p": 0.99, "Sn 4d": 0.007}, "conduction": {"O 2s": 0.24, "O 2p": 0.233, "Sn 5s": 0.383, "Ca 3s": 0.007, "Ca 4s": 0.137}}, "gap_eV": {"r²SCAN": 3.169, "HSE06": 4.061, "dielectric-dependent hybrid": 4.812, "that hybrid with spin–orbit coupling": 4.816}, "structure_before_relaxing_A": {"symbols": ["O", "O", "O", "O", "O", "O", "O", "O", "O", "O", "O", "O", "Sn", "Sn", "Sn", "Sn", "Ca", "Ca", "Ca", "Ca"], "cell": [[5.647, 0.0, 0.0], [0.0, 5.647, 0.0], [0.0, 0.0, 7.863534]], "positions": [[1.270575, 1.552925, -0.196606], [4.094075, 1.270575, 0.196606], [1.552925, 4.376425, -0.196606], [4.376425, 4.094075, 0.196606], [0.282325, 0.0, 1.965884], [2.541175, 2.8235, 1.965884], [1.270575, 1.552925, 4.128373], [4.094075, 1.270575, 3.735162], [1.552925, 4.376425, 4.128373], [4.376425, 4.094075, 3.735162], [-0.282325, 0.0, 5.897651], [3.105825, 2.8235, 5.897651], [0.0, 0.0, 0.0], [2.8235, 2.8235, 0.0], [0.0, 0.0, 3.931767], [2.8235, 2.8235, 3.931767], [2.8235, 0.0, 1.965884], [0.0, 2.8235, 1.965884], [2.8235, 0.0, 5.897651], [0.0, 2.8235, 5.897651]]}, "structure_after_relaxing_A": {"symbols": ["O", "O", "O", "O", "O", "O", "O", "O", "O", "O", "O", "O", "Sn", "Sn", "Sn", "Sn", "Ca", "Ca", "Ca", "Ca"], "cell": [[5.647, 0.0, 0.0], [0.0, 5.647, 0.0], [0.0, 0.0, 7.850057]], "positions": [[1.134932, 1.679593, 7.430027], [3.958432, 1.143907, 0.42003], [1.688568, 4.503093, 7.430027], [4.512068, 3.967407, 0.42003], [0.584302, 0.216292, 1.962514], [2.239198, 3.039792, 1.962514], [1.134932, 1.679593, 4.345058], [3.958432, 1.143907, 3.504999], [1.688568, 4.503093, 4.345058], [4.512068, 3.967407, 3.504999], [5.062698, -0.216292, 5.887543], [3.407802, 2.607208, 5.887543], [0.0, -0.0, -0.0], [2.8235, 2.8235, -0.0], [0.0, 0.0, 3.925028], [2.8235, 2.8235, 3.925028], [2.886441, -0.271422, 1.962514], [-0.062941, 2.552078, 1.962514], [2.760559, 0.271422, 5.887543], [0.062941, 3.094922, 5.887543]]}}], "superlattice": {"thicknesses_A": {"CaSnO₃": 21.6, "KTa₀.₅Nb₀.₅O₃": 26.0}, "atoms_held": [1, 3, 6, 8, 11, 14, 17, 20, 23, 26, 29, 31, 34, 36, 39, 42, 45, 48, 51, 53, 56, 59, 63, 66, 70, 73, 76, 79, 82, 85, 89, 92, 95, 98, 102, 105, 108, 111, 115, 118], "structure_before_relaxing_A": {"symbols": ["O", "O", "O", "O", "O", "O", "O", "O", "O", "O", "O", "O", "O", "O", "O", "O", "O", "O", "O", "O", "O", "O", "O", "O", "O", "O", "O", "O", "O", "O", "O", "O", "O", "Sn", "Sn", "Sn", "Sn", "Sn", "Sn", "Sn", "Sn", "Sn", "Sn", "Sn", "Ca", "Ca", "Ca", "Ca", "Ca", "Ca", "Ca", "Ca", "Ca", "Ca", "Ca", "O", "O", "O", "O", "O", "O", "O", "O", "O", "O", "O", "O", "O", "O", "O", "O", "O", "O", "O", "O", "O", "O", "O", "O", "O", "O", "O", "O", "O", "O", "O", "O", "O", "O", "O", "O", "O", "O", "O", "Ta", "Ta", "Ta", "Nb", "Nb", "Nb", "Nb", "Nb", "Nb", "Nb", "Ta", "Ta", "Ta", "K", "K", "K", "K", "K", "K", "K", "K", "K", "K", "K", "K", "K"], "cell": [[5.647, 0.0, 0.0], [0.0, 5.647, 0.0], [-3.9e-05, 0.0, 47.544393]], "positions": [[1.134893, 1.679593, 47.124363], [1.134932, 1.679593, 7.430027], [1.134932, 1.679593, 15.280084], [3.958432, 1.143907, 8.270087], [3.958432, 1.143907, 16.120144], [1.688529, 4.503093, 47.124363], [1.688568, 4.503093, 7.430027], [1.688568, 4.503093, 15.280084], [4.512068, 3.967407, 8.270087], [4.512068, 3.967407, 16.120144], [0.584302, 0.216292, 1.962514], [0.584302, 0.216292, 9.812571], [0.584302, 0.216292, 17.662628], [2.239198, 3.039792, 1.962514], [2.239198, 3.039792, 9.812571], [2.239198, 3.039792, 17.662628], [1.134932, 1.679593, 4.345058], [1.134932, 1.679593, 12.195115], [1.134932, 1.679593, 20.045172], [3.958432, 1.143907, 3.504999], [3.958432, 1.143907, 11.355056], [3.958432, 1.143907, 19.205113], [1.688568, 4.503093, 4.345058], [1.688568, 4.503093, 12.195115], [1.688568, 4.503093, 20.045172], [4.512068, 3.967407, 3.504999], [4.512068, 3.967407, 11.355056], [4.512068, 3.967407, 19.205113], [5.062698, 5.430708, 5.887543], [5.062698, 5.430708, 13.7376], [3.407802, 2.607208, 5.887543], [3.407802, 2.607208, 13.7376], [3.407802, 2.607208, 21.587657], [-0.0, 0.0, 0.0], [-0.0, 0.0, 7.850057], [-0.0, 0.0, 15.700114], [2.8235, 2.8235, 7.850057], [2.8235, 2.8235, 15.700114], [-0.0, 0.0, 3.925028], [-0.0, 0.0, 11.775085], [-0.0, 0.0, 19.625142], [2.8235, 2.8235, 3.925028], [2.8235, 2.8235, 11.775085], [2.8235, 2.8235, 19.625142], [2.886441, 5.375578, 1.962514], [2.886441, 5.375578, 9.812571], [2.886441, 5.375578, 17.662628], [5.584059, 2.552078, 1.962514], [5.584059, 2.552078, 9.812571], [5.584059, 2.552078, 17.662628], [2.760559, 0.271422, 5.887543], [2.760559, 0.271422, 13.7376], [0.062941, 3.094922, 5.887543], [0.062941, 3.094922, 13.7376], [0.062941, 3.094922, 21.587657], [1.410695, 1.41068, 23.584323], [1.410683, 1.41068, 31.571011], [1.410671, 1.41068, 39.557699], [4.23631, 1.410696, 23.584328], [4.236298, 1.410696, 31.571016], [4.236286, 1.410696, 39.557704], [4.236313, 1.410696, -1e-06], [1.410684, 4.236304, 23.58433], [1.410672, 4.236304, 31.571018], [1.41066, 4.236304, 39.557706], [4.236299, 4.23632, 23.584335], [4.236287, 4.23632, 31.571023], [4.236275, 4.23632, 39.557711], [4.236302, 4.23632, 6e-06], [-7e-06, 1e-05, 25.579453], [-1.9e-05, 1e-05, 33.566141], [-3.1e-05, 1e-05, 41.552829], [2.823495, 2.82351, 25.582549], [2.823483, 2.82351, 33.569237], [2.823471, 2.82351, 41.555925], [1.412804, 1.412804, 27.577672], [1.412792, 1.412804, 35.56436], [1.41278, 1.412804, 43.551048], [4.234189, 1.41282, 27.577667], [4.234177, 1.41282, 35.564355], [4.234165, 1.41282, 43.551043], [1.412793, 4.23418, 27.577679], [1.412781, 4.23418, 35.564367], [1.412769, 4.23418, 43.551055], [4.234178, 4.234196, 27.577674], [4.234166, 4.234196, 35.564362], [4.234154, 4.234196, 43.55105], [1e-06, 5.64699, 21.589205], [-1.1e-05, 5.64699, 29.575893], [-2.3e-05, 5.64699, 37.562581], [-3.5e-05, 5.64699, 45.549269], [2.823486, 2.82349, 29.572796], [2.823474, 2.82349, 37.559484], [2.823462, 2.82349, 45.546172], [-3e-06, -0.0, 23.584329], [-1.5e-05, -0.0, 31.571017], [-2.7e-05, -0.0, 39.557705], [2.823497, 2.8235, 23.584329], [2.823485, 2.8235, 31.571017], [2.823473, 2.8235, 39.557705], [2.8235, 2.8235, 0.0], [-9e-06, -0.0, 27.577673], [-2.1e-05, -0.0, 35.564361], [-3.3e-05, -0.0, 43.551049], [2.823491, 2.8235, 27.577673], [2.823479, 2.8235, 35.564361], [2.823467, 2.8235, 43.551049], [2.823504, 3e-06, 25.581009], [2.823492, 3e-06, 33.567697], [2.82348, 3e-06, 41.554385], [-1.6e-05, 2.823503, 25.580993], [-2.8e-05, 2.823503, 33.567681], [5.64696, 2.823503, 41.554369], [2.82349, 5.646997, 21.587649], [2.823478, 5.646997, 29.574337], [2.823466, 5.646997, 37.561025], [2.823454, 5.646997, 45.547713], [-2e-06, 2.823497, 29.574353], [-1.4e-05, 2.823497, 37.561041], [-2.6e-05, 2.823497, 45.547729]]}, "structure_after_relaxing_A": {"symbols": ["O", "O", "O", "O", "O", "O", "O", "O", "O", "O", "O", "O", "O", "O", "O", "O", "O", "O", "O", "O", "O", "O", "O", "O", "O", "O", "O", "O", "O", "O", "O", "O", "O", "Sn", "Sn", "Sn", "Sn", "Sn", "Sn", "Sn", "Sn", "Sn", "Sn", "Sn", "Ca", "Ca", "Ca", "Ca", "Ca", "Ca", "Ca", "Ca", "Ca", "Ca", "Ca", "O", "O", "O", "O", "O", "O", "O", "O", "O", "O", "O", "O", "O", "O", "O", "O", "O", "O", "O", "O", "O", "O", "O", "O", "O", "O", "O", "O", "O", "O", "O", "O", "O", "O", "O", "O", "O", "O", "O", "Ta", "Ta", "Ta", "Nb", "Nb", "Nb", "Nb", "Nb", "Nb", "Nb", "Ta", "Ta", "Ta", "K", "K", "K", "K", "K", "K", "K", "K", "K", "K", "K", "K", "K"], "cell": [[5.647, 0.0, 0.0], [0.0, 5.647, 0.0], [-3.9e-05, 0.0, 47.544393]], "positions": [[1.268592, 1.621214, 47.422576], [1.134932, 1.679593, 7.430027], [1.134797, 1.674071, 15.25628], [3.958432, 1.143907, 8.270087], [3.942529, 1.135653, 16.1138], [1.639203, 4.404492, 47.428428], [1.688568, 4.503093, 7.430027], [1.6823, 4.50369, 15.283402], [4.512068, 3.967407, 8.270087], [4.502548, 3.974908, 16.146128], [0.520204, 0.185164, 1.98519], [0.584302, 0.216292, 9.812571], [0.55784, 0.232553, 17.652223], [2.346245, 2.969821, 1.965809], [2.239198, 3.039792, 9.812571], [2.244499, 3.0135, 17.640527], [1.131322, 1.681196, 4.339208], [1.134932, 1.679593, 12.195115], [1.029017, 1.733851, 19.986786], [3.940176, 1.123702, 3.510391], [3.958432, 1.143907, 11.355056], [3.956053, 1.177, 19.221904], [1.692766, 4.502582, 4.327591], [1.688568, 4.503093, 12.195115], [1.540347, 4.398771, 19.919232], [4.525649, 3.948461, 3.506442], [4.512068, 3.967407, 11.355056], [4.434246, 3.994655, 19.327826], [5.057787, 5.423893, 5.892358], [5.062698, 5.430708, 13.7376], [3.414235, 2.60164, 5.894024], [3.407802, 2.607208, 13.7376], [3.190483, 2.806392, 21.660253], [0.00176, -0.020611, 0.00721], [0.0, 0.0, 7.850057], [-0.009487, 0.009928, 15.696371], [2.8235, 2.8235, 7.850057], [2.819624, 2.819626, 15.693154], [-0.015629, 0.000245, 3.937845], [0.0, 0.0, 11.775085], [-0.010568, 0.013586, 19.610059], [2.83675, 2.820908, 3.941269], [2.8235, 2.8235, 11.775085], [2.751935, 2.793637, 19.61565], [2.849455, 5.405444, 1.929472], [2.886441, 5.375578, 9.812571], [2.861158, 5.369417, 17.663128], [5.608077, 2.584679, 1.930954], [5.584059, 2.552078, 9.812571], [5.569864, 2.588371, 17.719707], [2.754697, 0.268346, 5.884179], [2.760559, 0.271422, 13.7376], [0.06777, 3.092768, 5.887825], [0.062941, 3.094922, 13.7376], [-0.006905, 3.109577, 21.533472], [1.355365, 1.447765, 23.45371], [1.410683, 1.41068, 31.571011], [1.406471, 1.443832, 39.546553], [4.216871, 1.383272, 23.704493], [4.236298, 1.410696, 31.571016], [4.233979, 1.443897, 39.559889], [4.060261, 1.301088, 47.876947], [1.388367, 4.187233, 23.451271], [1.410672, 4.236304, 31.571018], [1.412375, 4.266328, 39.550143], [4.255053, 4.204158, 23.713483], [4.236287, 4.23632, 31.571023], [4.230001, 4.266683, 39.563213], [4.37244, 4.056497, 0.345409], [0.090718, -0.011342, 25.58816], [-1.9e-05, 1e-05, 33.566141], [0.021544, 0.015206, 41.545838], [2.77091, 2.819012, 25.588389], [2.823483, 2.82351, 33.569237], [2.7999, 2.827535, 41.553585], [1.441478, 1.41233, 27.606215], [1.412792, 1.412804, 35.56436], [1.416578, 1.408326, 43.581673], [4.265855, 1.414522, 27.556298], [4.234177, 1.41282, 35.564355], [4.232268, 1.409577, 43.500214], [1.441969, 4.235912, 27.60752], [1.412781, 4.23418, 35.564367], [1.421143, 4.222095, 43.581334], [4.260912, 4.237365, 27.559266], [4.234166, 4.234196, 35.564362], [4.234439, 4.223606, 43.49846], [-0.243115, 5.517163, 21.680263], [-0.001521, 5.647224, 29.575643], [-2.3e-05, 5.64699, 37.562581], [-0.118596, 5.645249, 45.507694], [2.849766, 2.822178, 29.57499], [2.823474, 2.82349, 37.559484], [2.951193, 2.818117, 45.557324], [-0.019616, 0.112672, 23.594661], [-1.5e-05, 0.0, 31.571017], [0.008916, -0.066204, 39.568843], [2.851681, 2.926019, 23.584107], [2.823485, 2.8235, 31.571017], [2.829344, 2.755237, 39.548484], [2.755267, 2.812875, -0.023688], [-0.074662, 0.01043, 27.58304], [-2.1e-05, 0.0, 35.564361], [-0.012776, 0.096497, 43.569531], [2.743281, 2.833859, 27.582522], [2.823479, 2.8235, 35.564361], [2.827445, 2.91316, 43.525551], [2.801503, 0.026858, 25.604345], [2.823492, 3e-06, 33.567697], [2.821297, 0.009107, 41.547484], [-0.006751, 2.851266, 25.608254], [5.646972, 2.823503, 33.567681], [5.650486, 2.836445, 41.547634], [2.803341, 5.749518, 21.620468], [2.807145, 5.649968, 29.584844], [2.823466, 5.646997, 37.561025], [2.819757, 5.700441, 45.504614], [-0.016419, 2.826728, 29.583653], [-1.4e-05, 2.823497, 37.561041], [-0.008909, 2.884934, 45.510832]]}}, "run_times": ["r²SCAN relaxation of a strained layer in the DFT code, 4 runs (20 atoms): 31 to 92 s each on 16 vCPUs (AMD EPYC, Intel Xeon).", "r²SCAN bands and permittivity of a strained layer in the DFT code, 2 runs (20 atoms): 55 to 112 s each on 16 vCPUs (AMD EPYC, Intel Xeon).", "r²SCAN, HSE06, dielectric-dependent hybrid and spin–orbit levels of a strained layer in the DFT code, 2 runs (20 atoms): 58 to 141 s each on 16 vCPUs (AMD EPYC, Intel Xeon).", "r²SCAN relaxation of the superlattice (120 atoms): 551 s on 16 vCPUs (Intel Xeon)."]}